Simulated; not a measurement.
{"formula": "Ni6SnTe2", "space_group": "I4mm", "property": "magnetocrystalline anisotropy and orbital moments", "method": {"name": "r²SCAN with spin–orbit coupling, in the projected form, by second variation, summed by tetrahedra, without the spins' canting", "program": "dft", "known_error": "On 20 ferromagnetic metals in our tests, given their measured structures and orders, it had the measured easy direction for 16 and the anisotropy constant within a factor of two for 10, but another order can reverse its sign. r²SCAN has no unique form for spins that can tilt. On 60 random magnets with small cells, in the DFT code but with smearing, older PAW data and coarser k-meshes, the spin–orbit part in its multicollinear form, which we trust less, differed from the projected form's by a median of 21%, and had the other sign for 6."}, "notes": ["The anisotropy is for 0 K, and includes the dipolar energy. We haven't tested the orbital moments against measurements.", "An element's sites are numbered as they come in the structure."], "caution": "The crystal's structure or ground state is in some doubt; see the notes after the results.", "values": {"anisotropy_constant_MJ_per_m3": 0.02, "anisotropy_energy_meV_per_magnetic_atom": 0.0085, "easy_axis": "c", "direction_is_clear_of_the_k_point_error": false, "orbital_moments_μB": {"spins along c": {"Ni1": 0.005, "Ni2": 0.003, "Ni3": 0.019, "Te1": 0.002}, "spins along a": {"Ni1": 0.004, "Ni2": 0.003, "Ni3": 0.012, "Te1": 0.001}}}, "structure": {"cell": {"a": 3.77, "c": 19.149}, "sites": [["Ni", "2a", 0, 0, 0], ["Ni", "2a", 0, 0, 0.307], ["Ni", "4b", 0, 0.5, 0.0929], ["Ni", "4b", 0, 0.5, 0.4053], ["Sn", "2a", 0, 0, 0.4984], ["Te", "2a", 0, 0, 0.1763], ["Te", "2a", 0, 0, 0.8161]], "relaxed_in": "r²SCAN", "starting_structure": "a calculated one from the Materials Project"}, "ground_state": {"method": "r²SCAN", "program": "dft", "energy_above_hull_meV_per_atom": 38, "magnetic_order": "ferromagnetic", "kind_of_order_is_decided_in_this_method": false}, "notes_on_the_results": {"notes": ["Spin–orbit coupling is added to the collinear state by second variation. In r²SCAN the spin moments within atomic spheres are Ni1 −0.05, Ni2 0.05, Ni3 0.18 μB.", "The easy axis comes out as c. Spins at right angles to it, along a, cost 0.0085 meV per magnetic atom more, so K = 0.0199 MJ/m³, to within about 0.0396 from the k-points and how they are summed. K is too near its error, so which direction is easier isn't settled.", "In meV per magnetic atom, the energy along a less that along c is made of +0.0026 from spin–orbit coupling in second variation with smearing, +0.0062 from removing the smearing and −0.0004 from the dipolar fields between the atoms (without a sample's shape). Half the change in each element's spin–orbit energy is Ni +0.0044, Sn +0.0001, Te −0.0028. That splits what two elements cause together equally between them, and would add up to the first part if second order were exact. Here the shares add up to +0.0017, which is far from it, so they are at best a rough guide to which element causes the anisotropy.", "Orbital moments are means over a site's atoms, projected on orthogonalised (Löwdin) atomic orbitals, in second variation, and positive where parallel to the atom's spin.", "The dipolar part is summed over the spin density of the run without spin–orbit coupling. It leaves out each atom's field on itself, taking an atom to be all the points that lie nearest to it.", "In its projected form, r²SCAN sees the spin density only along the direction that is being tested, so a tilt of the spins away from that direction has no exchange field. Symmetry lets the spins cant when they lie along some of these directions. The projected form leaves out the energy of that canting, which can exceed the whole anisotropy, and reverse its sign.", "The finest k-mesh has 7,776 points. The directions' energies are summed on it by tetrahedra, which have no smearing but converge more slowly with the k-mesh. The density, the spin and orbital moments and the elements' shares have a Gaussian smearing of 0.1 eV. The PAW data and the cutoff, of 528 eV, are the defaults of the DFT code.", "The remaining notes are on the crystal's structure and ground state.", "The magnetic order is undecided, since the lowest states are too close to rank with confidence. DFT often gives a metal weak moments that the real one lacks, so this one's may not be real."]}, "run_times": {"this_property": ["r²SCAN single point (9 atoms, 288 k-points, spin-polarised): 57 s on 4 vCPUs (Intel Xeon).", "NumPy and SciPy, dipolar sum over the spin density: 8 s on 4 vCPUs (Intel Xeon).", "r²SCAN single point with force-theorem magnetic anisotropy, continued from the converged state, 2 runs (9 atoms, 288 k-points, spin-polarised): 7.5 min (2,304-point k-mesh for the non-self-consistent bands) and 18 min (7,776-point k-mesh for the non-self-consistent bands) on 4 vCPUs (Intel Xeon).", "Together these used 1.8 vCPU-hours."]}}